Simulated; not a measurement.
{"formula": "YAu3", "space_group": "Pmmn", "property": "relaxed structure and ground state", "method": {"name": "r²SCANh", "program": "dft", "in_general": "The crystal is relaxed with density functional theory in a plane-wave PAW code, using r²SCANh, a hybrid of r²SCAN with a tenth of exact exchange, with spin. DFT starts from a learned potential's guess (PET-MAD or PET-OMat) where that lies near the starting structure, and from the starting structure too where the guess goes far. A few collinear magnetic orders are tried wherever a moment survives, and the relaxation keeps the starting symmetry unless such an order lowers it. All this is at 0 K, for perfectly ordered crystals, without zero-point energy, spin–orbit coupling, a Hubbard U or long-range dispersion forces. Here r²SCAN relaxes each crystal first and searches its magnetic orders. r²SCANh then relaxes it again on a coarser k-mesh, and its energy is corrected to the usual mesh by the change that r²SCAN shows between the two. That leaves an error of about 2 meV per atom in an insulator, and up to 20 in a metal. Where both functionals give a crystal no moments and a gap of over 0.15 eV, and r²SCAN shows that the coarser mesh displaces its structure, that is corrected in the same way."}, "notes": ["r²SCANh began from r²SCAN's result, and ran on a coarser k-mesh. Its energy is corrected to the usual mesh by the change that r²SCAN shows between the two, which in a metal leaves it uncertain by 5 to 20 meV per atom."], "structure": {"origin_choice": 2, "cell": {"a": 4.993, "b": 6.3, "c": 5.051}, "sites": [["Y", "2a", 0.25, 0.25, 0.1564], ["Au", "2b", 0.25, 0.75, 0.1699], ["Au", "4e", 0.25, 0.5112, 0.6618]], "relaxed_in": "r²SCANh", "starting_structure": "a calculated one from the Materials Project", "before_relaxation": {"space_group": "Pmmn", "origin_choice": 2, "cell": {"a": 5, "b": 6.228, "c": 5.103}, "sites": [["Y", "2a", 0.25, 0.25, 0.1555], ["Au", "2b", 0.25, 0.75, 0.1691], ["Au", "4e", 0.25, 0.5077, 0.6614]]}}, "values": {"volume_Å3_per_atom": 19.86, "density_g_per_cm3": 14.21, "formation_energy_eV_per_atom": -0.754, "band_gap_eV": 0.0, "magnetic_order": "none"}, "notes_on_the_results": {"notes": ["Relaxed YAu₃: space group Pmmn, 8 atoms in the primitive cell, 19.86 Å³ per atom, 14.21 g/cm³", "Neighbours: Y has 12 Au at 2.99 to 3.15 Å [anticuboctahedron]. Au1 has 8 Au (2 at 2.90, 2 at 2.98 and 4 at 3.11 Å) and 4 Y (2 at 2.99 and 2 at 3.15 Å) [anticuboctahedron]. Au2 has 8 Au at 2.90 to 3.29 Å and 4 Y (1 at 2.99, 1 at 3.04 and 2 at 3.06 Å) [anticuboctahedron].", "Formation energy: −0.754 eV per atom, from hcp Y (space group P6_3/mmc, ferromagnetic in the lowest state that our search found in r²SCANh, unlike the real metal; the moments lower it by about 75 meV per atom) and fcc Au (space group Fm-3m).", "Magnetism: no moments. No lower state with moments came from a search in r²SCAN.", "r²SCAN had relaxed the crystal to 19.83 Å³ per atom.", "Band gap (r²SCANh): none, so it is a metal."]}, "run_times": {"this_calculation": ["r²SCAN single point, 7 runs (8 atoms): from 8 s (200 k-points, light settings) to 22 s (588 k-points) on 4 vCPUs (AMD EPYC), summing to 87 s.", "r²SCAN relaxation, 2 runs (8 atoms, 5 steps): 11 s (240 k-points) and 13 s (560 k-points) on 16 vCPUs (AMD EPYC).", "r²SCANh relaxation (8 atoms, 90 k-points, 6 steps): 4.8 min on 16 vCPUs (AMD EPYC).", "Together these used 90 vCPU-minutes."]}}